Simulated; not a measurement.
{"formula": "ZnGaBi", "space_group": "F-43m", "property": "plasma frequency and Fermi velocity", "method": {"name": "r²SCAN", "program": "The DFT code and BoltzTraP2 26.3.1", "known_error": "In our tests on 28 metals, its plasma frequencies missed the measured ones by 13% in the median and were mostly too high, most of all in the magnets Fe and FeSn, at 1.7 and 2.6 times the measured."}, "notes": ["BoltzTraP2 interpolated the bands from 11921 irreducible k-points. The sums over the Fermi surface are at 300 K, without spin–orbit coupling. The plasma frequency is Drude's, unscreened. All electrons are taken to have one mean free path λ, which isn't calculated. Correlations that make electrons heavier are left out."], "caution": "Some of these results are doubtful; see the notes after them.", "structure": {"cell": {"a": 6.616}, "sites": [["Zn", "4a", 0, 0, 0], ["Ga", "4c", 0.25, 0.25, 0.25], ["Bi", "4d", 0.75, 0.75, 0.75]], "relaxed_in": "r²SCAN", "starting_structure": "a calculated one from the Alexandria database"}, "values": {"plasma_frequency_eV": 1.13, "rms_fermi_velocity_1e5_m_per_s": 5.32, "resistivity_times_mean_free_path_1e-16_ohm_m2": 229}, "ground_state": {"method": "r²SCAN", "program": "dft", "energy_above_hull_meV_per_atom": 153, "magnetic_order": "none"}, "notes_on_the_results": {"notes": ["On their own k-mesh, these sums have 0.042 states per eV and atom at the Fermi level.", "In this method it has few carriers, whose number rests on a slight overlap of the bands, so these figures are only rough.", "The remaining notes are on the crystal's structure and ground state.", "The ground state's bands, in r²SCAN, touch or overlap only slightly, and that functional can close a real gap."]}, "run_times": {"this_property": ["r²SCAN single point with band energies, 10 runs (3 atoms, 7×7×7 k-mesh): from 3 s (bands at 45 k-points) to 16 s (bands at 320 k-points) on 4 vCPUs, summing to 66 s.", "r²SCAN single point with band energies, 5 runs (3 atoms, 7×7×7 k-mesh): from 6 s (bands at 1,540 k-points) to 18 s (bands at 3,973 k-points) on 16 vCPUs (AMD EPYC), summing to 66 s.", "BoltzTraP2, band interpolation and Boltzmann transport, 5 runs (3 atoms, 2 bands): from 7 s (45 irreducible k-points) to 40 s (1,540 irreducible k-points) on 4 vCPUs (AMD EPYC), summing to 74 s.", "BoltzTraP2, band interpolation and Boltzmann transport, 2 runs (3 atoms, 2 bands): 4.3 min (4,285 irreducible k-points) and 26 min (11,921 irreducible k-points) on 32 vCPUs.", "Together these used 17 vCPU-hours."]}}